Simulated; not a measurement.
{"formula": "Cu3Au6Zn2", "space_group": "P-1", "property": "plasma frequency and Fermi velocity", "method": {"name": "r²SCAN", "program": "The DFT code and BoltzTraP2 26.3.1", "known_error": "In our tests on 28 metals, its plasma frequencies missed the measured ones by 13% in the median and were mostly too high, most of all in the magnets Fe and FeSn, at 1.7 and 2.6 times the measured."}, "notes": ["BoltzTraP2 interpolated the bands from 4864 irreducible k-points. The sums over the Fermi surface are at 300 K, without spin–orbit coupling. The plasma frequency is Drude's, unscreened. All electrons are taken to have one mean free path λ, which isn't calculated. Correlations that make electrons heavier are left out."], "structure": {"cell": {"a": 4.696, "b": 4.884, "c": 7.543, "alpha": 89.86, "beta": 85.47, "gamma": 77}, "sites": [["Cu", "1a", 0, 0, 0], ["Cu", "2i", 0.1078, 0.8468, 0.6329], ["Au", "2i", 0.2572, 0.4791, 0.8938], ["Au", "2i", 0.3255, 0.2957, 0.5342], ["Au", "2i", 0.427, 0.0931, 0.1822], ["Zn", "2i", 0.1884, 0.655, 0.2681]], "relaxed_in": "r²SCAN", "starting_structure": "a calculated one from the Alexandria database"}, "values": {"plasma_frequency_eV": 7.76, "rms_fermi_velocity_1e5_m_per_s": 11.5, "resistivity_times_mean_free_path_1e-16_ohm_m2": 9.6, "lowest_plasma_frequency_eV": 7.44, "highest_plasma_frequency_eV": 8.29, "resistivity_times_mean_free_path_along_best_axis_1e-16_ohm_m2": 8.42, "resistivity_times_mean_free_path_along_worst_axis_1e-16_ohm_m2": 10.6}, "ground_state": {"method": "r²SCAN", "program": "dft", "energy_above_hull_meV_per_atom": 24, "magnetic_order": "none"}, "notes_on_the_results": {"notes": ["The plasma frequency is 8.29 eV at 6° from [110], 7.54 at 5° from [1−10] and 7.44 at 7° from the normal to the ab plane, with a root mean square of 7.76. On their own k-mesh, these sums have 0.27 states per eV and atom at the Fermi level.", "The resistivity times λ is 8.42 × 10⁻¹⁶ Ω m² at 5° from [110], 10.1 at 13° from [1−10] and 10.6 at 14° from the normal to the ab plane, with a harmonic mean of 9.60."]}, "run_times": {"this_property": ["r²SCAN single point with band energies, 13 runs (11 atoms, 280 k-points): from 23 s (bands at 212 k-points) to 45 s (bands at 811 k-points) on 16 vCPUs, summing to 7.2 min.", "BoltzTraP2, band interpolation and Boltzmann transport, 3 runs (11 atoms, 7 bands): from 10 s (212 irreducible k-points) to 25 s (1,732 irreducible k-points) on 4 vCPUs (AMD EPYC), summing to 48 s.", "BoltzTraP2, band interpolation and Boltzmann transport (11 atoms, 7 bands, 4,864 irreducible k-points): 54 s on 32 vCPUs (Intel Xeon).", "Together these used 2.5 vCPU-hours."]}}